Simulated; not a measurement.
{"formula": "La5FeAu2", "space_group": "Pbam", "property": "a calculation that gave no result", "of": {"calculation": "a Mössbauer calculation", "settings": {"element": "Fe"}}, "method": {"name": "a Mössbauer calculation, for the crystal as relaxed in r²SCAN", "program": "dft"}, "notes": ["The remaining notes are on the crystal's structure and ground state.", "r²SCAN puts the magnetic metals Cr, Fe and Co too low in energy beside many of their compounds, so one that has been made can seem unstable, most of all where that element is among its competing phases.", "r²SCAN can give a metal moments that are too large, or that the real one lacks, and can choose the wrong order."], "caution": "The crystal's structure or ground state is in some doubt; see the notes after the results.", "structure": {"cell": {"a": 8.217, "b": 11.556, "c": 4.819}, "sites": [["La", "2a", 0, 0, 0], ["La", "4g", 0.1327, 0.3104, 0], ["La", "4h", 0.1843, 0.5795, 0.5], ["Fe", "2c", 0, 0.5, 0], ["Au", "4h", 0.0791, 0.8387, 0.5]], "relaxed_in": "r²SCAN", "starting_structure": "a calculated one from the Alexandria database"}, "ground_state": {"method": "r²SCAN", "program": "dft", "energy_above_hull_meV_per_atom": 81, "magnetic_order": "antiferromagnetic"}, "notes_on_the_results": {"notes": ["The electrons settled in another state when they were calculated again.", "The remaining notes are on the crystal's structure and ground state.", "The crystal's relaxation moved far from the starting structure."]}, "run_times": {"this_calculation": ["r²SCAN single point with electric field gradients, 5 runs (32 atoms, spin-polarised): from 4.0 min (60 k-points) to 11 min (144 k-points) on 16 vCPUs (AMD EPYC), summing to 33 min."]}}